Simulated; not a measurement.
{"formula": "Sc3Co4P4", "space_group": "Immm", "property": "plasma frequency and Fermi velocity", "method": {"name": "r²SCAN", "program": "The DFT code and BoltzTraP2 26.3.1", "known_error": "In our tests on 28 metals, its plasma frequencies missed the measured ones by 13% in the median and were mostly too high, most of all in the magnets Fe and FeSn, at 1.7 and 2.6 times the measured."}, "notes": ["BoltzTraP2 interpolated the bands from 2220 irreducible k-points. The sums over the Fermi surface are at 300 K, without spin–orbit coupling. The plasma frequency is Drude's, unscreened. All electrons are taken to have one mean free path λ, which isn't calculated. Correlations that make electrons heavier are left out.", "These are the figures of the magnetic order that is given, and can change much with that order.", "The remaining notes are on the crystal's structure and ground state.", "r²SCAN puts the magnetic metals Cr, Fe and Co too low in energy beside many of their compounds, so one that has been made can seem unstable, most of all where that element is among its competing phases."], "caution": "The crystal's structure or ground state is in some doubt; see the notes after the results.", "structure": {"cell": {"a": 3.693, "b": 6.39, "c": 12.19}, "sites": [["Sc", "2a", 0, 0, 0], ["Sc", "4j", 0.5, 0, 0.3761], ["Co", "8l", 0, 0.3004, 0.323], ["P", "4h", 0, 0.2067, 0.5], ["P", "4i", 0, 0, 0.2192]], "relaxed_in": "r²SCAN", "starting_structure": "a calculated one from the Open Quantum Materials Database"}, "values": {"plasma_frequency_eV": 1.62, "rms_fermi_velocity_1e5_m_per_s": 1.91, "resistivity_times_mean_free_path_1e-16_ohm_m2": 39.3, "lowest_plasma_frequency_eV": 0.78, "highest_plasma_frequency_eV": 2.11, "resistivity_times_mean_free_path_along_best_axis_1e-16_ohm_m2": 25.7, "resistivity_times_mean_free_path_along_worst_axis_1e-16_ohm_m2": 117}, "ground_state": {"method": "r²SCAN", "program": "dft", "energy_above_hull_meV_per_atom": 34, "magnetic_order": "antiferromagnetic"}, "notes_on_the_results": {"notes": ["The plasma frequency is 2.11 eV along a, 1.67 along c and 0.78 along b, with a root mean square of 1.62. On their own k-mesh, these sums have 0.36 states per eV and atom at the Fermi level.", "The resistivity times λ is 25.7 × 10⁻¹⁶ Ω m² along a, 34.6 along c and 117 along b, with a harmonic mean of 39.3.", "The remaining notes are on the crystal's structure and ground state.", "DFT often gives a metal weak moments that the real one lacks, so this one's may not be real."]}, "run_times": {"this_property": ["r²SCAN single point with band energies, 16 runs (22 atoms, 324 k-points, spin-polarised): from 51 s (bands at 60 k-points) to 2.3 min (bands at 320 k-points) on 16 vCPUs (AMD EPYC), summing to 23 min.", "BoltzTraP2, band interpolation and Boltzmann transport, 5 runs (22 atoms, 20 bands): from 5 s (60 irreducible k-points) to 31 s (2,220 irreducible k-points) on 4 vCPUs (AMD EPYC), summing to 62 s.", "Together these used 6.1 vCPU-hours."]}}